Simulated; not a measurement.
{"fragment": "Ru(dmpd)2", "formula": "RuC14H22", "abbreviations": {"dmpd": "2,4-dimethylpentadienyl, C7H11"}, "face": "Ru(10-15)", "about": "Part of a network of reactions for the thermal atomic layer deposition of Ru on itself. The slab was cut from the crystal at rev-vdW-DF2's lattice (a = 2.711, c = 4.276 Å), and is 7.2 Å thick, with its lowest 50% of atoms held. It has narrow (0001) terraces, between steps of both close-packed sorts. In rev-vdW-DF2's tests of this slab with Cl, CO and an adatom, a finer k-mesh than the energies' moved an energy of adsorption by up to 0.01 eV (0.6%), a wider cell (where the site was the same) by 0.01 eV (0.6%), and more held layers by 0.13 eV (7.0%), where the percentages are of those energies' mean size.", "method": "Plane-wave PAW DFT. rev-vdW-DF2 made the structures and vibrations, from starts that learned potentials proposed, and r²SCAN+rVV10, optB88-vdW and RPBE are single points on those structures. optB88-vdW is close kin to rev-vdW-DF2, so their agreement shows little, and RPBE has no dispersion, so it binds large fragments too weakly. A star marks what is adsorbed. Each fragment is alone in its cell on a clean face, where a film that grows is crowded and rough. Energies are electronic, with no zero-point energy unless they say so. The slab is Ru100, with its lowest 50 atoms held, in a cell of 1.69 nm² by 25 Å, with a dipole correction. Its k-mesh is 2×2 shifted for structures and 2×2 shifted for energies, which are extrapolated from a Gaussian smearing of 0.2 eV. Each energy had a search for lower electronic states. rev-vdW-DF2's also tested for a magnet, and the other methods have spin only where it found one. Free molecules and solids were relaxed in rev-vdW-DF2 too, in cells and meshes of their own, and each method has one cutoff for them and the slab. Atoms count as bonded within 1.22 times the sum of their covalent radii plus 0.1 Å, and hollows of different stacking aren't told apart. Wavenumbers are with the slab held still, so by the reduced mass the stretch of a bond to one of its atoms is too low, by up to about half where that atom is much the lighter.", "search": "The learned potential PET-MAD relaxed 112 starts, which were made by bringing the free molecule down onto the face, and as that could put its centre on the slab, 72 more that were docked. It then tried 96 changes to the lowest. Another learned potential relaxed 144 more starts. DFT relaxed 4 of the proposed structures. Its state came from none of those searches' starts, but from a second search or a saddle's descent.", "known_errors": ["Against 9 binding energies of H, O and small molecules on Ru, Rh and Ir, derived from measurements, the mean absolute error was 0.33 eV (29% of the mean size) in rev-vdW-DF2, 0.49 (43%) in r²SCAN+rVV10, 0.33 (29%) in optB88-vdW and 0.29 (25%) in RPBE. In rev-vdW-DF2, all of them were too strong. RPBE's error is mostly that of NH₃ and two alkanes, which it binds too weakly or not at all. In rev-vdW-DF2, 7 differences between them of over 0.2 eV (0.61 on average) were 25% off, and 100% had the right sign. So rev-vdW-DF2 missed our pass mark (0.2 eV and 25%, with differences under 50% off and 85% right in sign). Trends between faces are barely tested. No measured case had a halogen, a precursor or a large ligand, or was on Mo or a compound.", "In all 26 whole reactions that were checked against tabulated enthalpies (of metal halides, carbonyls and RuO₄), all four methods put the way from the gaseous precursor to the film too far uphill, by a mean 1.6 to 1.9 eV a molecule (47% to 57% of the mean size). Their spread doesn't show this error, and how it's shared among the steps is unknown.", "A random 75 early fragments were searched again, about three times as hard and from another seed. In rev-vdW-DF2 that found a state over 0.1 eV lower (3% of a mean formation energy) in 6 of them, by at most 0.8 eV. The larger ones among them had had about 50 to 65 starts on PET-MAD, where later ones have 112."], "adsorption_energy_eV": {"reaction": "Ru(dmpd)2(g) → Ru(dmpd)2*", "rev-vdW-DF2": -4.76, "r²SCAN+rVV10": -5.45, "optB88-vdW": -4.5, "RPBE": -1.31, "range": "4.14 eV, 103% of their mean size (0.95 eV without RPBE)", "signs": "agree"}, "formation_energy_eV": {"reaction": "Ru(solid) + 14 CH4(g) → Ru(dmpd)2* + 17 H2(g)", "rev-vdW-DF2": 9.27, "r²SCAN+rVV10": 10.18, "optB88-vdW": 9.45, "RPBE": 14.93, "range": "5.66 eV, 52% of their mean size (0.91 eV without RPBE)", "signs": "agree"}, "desorption": {"about": "Whole, by detailed balance with an ideal gas, assuming that every collision sticks with no barrier, on 15 sites a nm². It may react sooner. The adsorbate's atoms vibrate harmonically on a rigid slab, with imaginary modes and those under 50 cm⁻¹ raised to that, which understates the entropy of what is loosely bound.", "°C": [200, 300, 400], "rev-vdW-DF2_zero_point_change_on_adsorbing_eV": -0.25, "free_energy_of_adsorption_at_10_Pa_eV": {"rev-vdW-DF2": [-3.55, -3.26, -2.97], "r²SCAN+rVV10": [-4.23, -3.94, -3.66], "optB88-vdW": [-3.29, -3.0, -2.71], "RPBE": [-0.09, 0.2, 0.48]}, "log10_rate_constant_per_s": {"rev-vdW-DF2": [-34.1, -25.0, -18.7], "r²SCAN+rVV10": [-41.4, -31.0, -23.8], "optB88-vdW": [-31.3, -22.7, -16.7], "RPBE": [2.7, 5.4, 7.2], "range": [44.1, 36.4, 31.0], "range_without_RPBE": [10.1, 8.3, 7.1]}}, "in_rev-vdW-DF2": {"bonded": "Ru to 5 Ru; C to 1 Ru (×6); H to 1 Ru (×2); C to 2 Ru", "bonds_to_the_slab_Å": {"Ru1–Ru(s)": [2.57, 2.6, 2.69, 2.72, 2.73], "C2–Ru(s)": [2.16], "C5–Ru(s)": [2.29], "C12–Ru(s)": [2.26], "C13–Ru(s)": [2.21], "H21–Ru(s)": [1.86], "C28–Ru(s)": [2.2], "C30–Ru(s)": [2.14], "C31–Ru(s)": [2.22, 2.24], "H32–Ru(s)": [1.93]}, "own_bonds_Å": {"C2–C5": 1.45, "C5–C6": 1.52, "Ru1–C10": 2.27, "C5–C10": 1.46, "C10–C12": 1.46, "C12–C13": 1.45, "C12–C16": 1.52, "Ru1–C20": 2.22, "C20–H21": 1.15, "Ru1–C23": 2.15, "C20–C23": 1.44, "C23–C24": 1.51, "Ru1–C28": 2.51, "C23–C28": 1.51, "C28–C30": 1.51, "C30–C31": 1.44, "C31–H32": 1.16, "C30–C34": 1.51}, "bader_charge_e": -0.87, "bader_charges_e": {"Ru1": 0.33, "C2": -0.19, "C5": -0.09, "C6": 0.02, "C10": -0.11, "C12": -0.08, "C13": -0.2, "C16": 0.03, "C20": -0.19, "C23": -0.08, "C24": 0.02, "C28": -0.17, "C30": -0.08, "C31": -0.26, "C34": 0.03}, "work_function_eV": {"clean": 4.87, "with_it": 3.9}, "d_band_centre_of_the_bonded_atoms_when_clean_eV": -1.44, "largest_move_of_a_slab_atom_Å": 0.14, "wavenumbers_cm-1": "54 65 82 98 108 126 142 155 165 167 177 188 195 205 217 222 231 243 261 271 289 308 312 333 343 354 355 397 405 441 449 473 479 543 545 561 568 631 689 695 722 745 748 821 835 850 903 908 920 924 933 949 952 965 967 979 994 996 998 1009 1023 1093 1135 1136 1151 1177 1206 1219 1249 1291 1298 1303 1342 1346 1347 1350 1368 1380 1392 1401 1407 1418 1421 1424 1426 1428 1432 1434 1444 2303 2322 2771 2801 2858 2885 2899 2907 2913 2946 2951 2963 2970 2996 2996 3010 3015 3023 3025 3049 3050 3060", "poses_and_their_eV_above_it_on_the_structures_mesh": [["Ru to 5 Ru; C to 1 Ru (×6); H to 1 Ru (×2); C to 2 Ru", 0.0], ["Ru to 5 Ru; C to 1 Ru (×6); H to 1 Ru (×2); C to 2 Ru (×2)", 0.05], ["Ru to 5 Ru; C to 1 Ru (×4); C to 2 Ru; H to 1 Ru; C to 3 Ru", 0.13]], "structure_Å": "Ru1 0.00 0.00 0.72; C2 3.65 -0.64 1.72; H3 4.17 -1.60 1.93; H4 4.31 0.21 1.93; C5 2.27 -0.64 2.14; C6 1.81 -1.95 2.76; H7 2.26 -2.04 3.76; H8 2.14 -2.81 2.16; H9 0.72 -2.02 2.87; C10 1.44 0.53 2.40; H11 0.78 0.41 3.27; C12 1.71 1.94 2.12; C13 2.85 2.51 1.43; H14 3.80 1.95 1.36; H15 3.03 3.57 1.62; C16 0.90 2.93 2.93; H17 -0.15 2.62 3.04; H18 1.33 3.02 3.95; H19 0.91 3.93 2.48; C20 -1.91 0.85 1.46; H21 -3.00 0.82 1.09; H22 -1.77 1.81 1.97; C23 -1.55 -0.35 2.17; C24 -1.45 -0.32 3.68; H25 -2.44 -0.58 4.09; H26 -0.73 -1.05 4.08; H27 -1.19 0.68 4.07; C28 -1.68 -1.70 1.51; H29 -0.71 -2.23 1.63; C30 -2.71 -2.70 1.95; C31 -4.09 -2.32 1.77; H32 -4.29 -1.18 1.91; H33 -4.87 -2.88 2.29; C34 -2.32 -3.74 2.98; H35 -2.19 -3.27 3.97; H36 -3.08 -4.52 3.07; H37 -1.36 -4.22 2.71; Ru(s) -0.74 1.05 -1.51; Ru(s) 0.58 -1.39 -1.50; Ru(s) -1.98 -1.30 -0.64; Ru(s) 1.30 2.10 -0.10; Ru(s) 2.56 -0.39 -0.12; Ru(s) -3.28 1.12 -0.73; Ru(s) -3.29 -3.48 0.04; Ru(s) -4.64 -1.07 0.02"}, "doubts": ["Some of these results are doubtful; see the notes after them."], "notes_on_the_results": {"doubts": ["In DFT 1 of its 4 starts didn't stay whole, and the lowest of those became Ru(CH3C(CH)CHC(CH2)CH3)(dmpd)* + H*, so this minimum may be a high and short-lived one, whose energy is no guide to how strongly the face binds it."]}, "run_times": ["a search for a fragment's poses with the learned potential PET-MAD (137 atoms): 2,494 s on 16 vCPUs (Intel Xeon).", "relaxations with a learned potential, and not DFT (137 atoms): 44 s on one shared H100.", "rev-vdW-DF2 relaxation of a slab, 5 runs (100 to 137 atoms): 60 to 4,028 s each on 16 vCPUs (AMD EPYC, AMD EPYC 9755, Intel Xeon).", "rev-vdW-DF2 single point on a slab, with a search for lower electronic states, 3 runs (100 to 137 atoms): 44 to 1,536 s each on 16 vCPUs (AMD EPYC, AMD EPYC 9755).", "r²SCAN+rVV10 single point on a slab, with a search for lower electronic states, 2 runs (100 to 137 atoms): 226 to 868 s each on 16 vCPUs (AMD EPYC, AMD EPYC 9755).", "optB88-vdW single point on a slab, with a search for lower electronic states, 2 runs (100 to 137 atoms): 54 to 207 s each on 16 vCPUs (AMD EPYC, AMD EPYC 9755).", "RPBE single point on a slab, with a search for lower electronic states, 2 runs (100 to 137 atoms): 59 to 154 s each on 16 vCPUs (AMD EPYC 9755, Intel Xeon).", "rev-vdW-DF2 force constants of an adsorbate by finite differences in the DFT code, 7 runs (137 atoms): 2,523 to 4,179 s each on 16 vCPUs (AMD EPYC 9755)."]}